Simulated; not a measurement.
{"formula": "Mg5Se4S", "space_group": "Immm", "property": "surface energy and band edges", "of": {"face": "(0 1 0)", "termination": "Mg5Se4S, with Mg5Se4S at 2.71 Å beneath it as cut"}, "method": {"name": "r²SCAN on a slab, with HSE06 for the band edges that are marked so", "program": "dft", "known_error": "In our tests on ten faces, ionisation energies were on average 0.4 eV off in HSE06 and 0.8 in r²SCAN, and up to 1.1 and 1.7 too low (MgO), and seven faces' affinities 0.3 and 0.4 eV off on average, and up to 0.9 and 1.2; the surface energy is untested."}, "notes": ["The band edges are the crystal's own, and leave out the face's states in the gap.", "The cut breaks 10.9 Mg–Se (2.71 Å) and 2.7 Mg–S (2.71 Å) bonds per nm², for the two new faces together.", "The slab is bare and stoichiometric. A learned potential (PET-OMat) chose its cut and starting positions, from which r²SCAN relaxed it, with its middle held. A reconstruction may have been missed.", "The remaining notes are on the crystal's structure and ground state.", "The gap in r²SCAN is typically 20 to 30% too narrow, by our tests."], "structure": {"cell": {"a": 3.83, "b": 5.422, "c": 19.167}, "sites": [["Mg", "2a", 0, 0, 0], ["Mg", "4i", 0, 0, 0.2016], ["Mg", "4i", 0, 0, 0.4055], ["Se", "4j", 0.5, 0, 0.0991], ["Se", "4j", 0.5, 0, 0.302], ["S", "2d", 0.5, 0, 0.5]], "relaxed_in": "r²SCAN", "starting_structure": "a calculated one from the Alexandria database", "slab": {"atoms": 60, "thickness_A": 16.3, "surface_cell": {"a": 3.83, "b": 19.17, "gamma": 90.0}}}, "values": {"surface_energy_J_per_m2": 0.41, "ionisation_energy_eV": 5.19, "electron_affinity_eV": 2.68, "ionisation_energy_hse06_eV": 5.45, "electron_affinity_hse06_eV": 2.76, "gap_at_face_eV": 2.38, "empty_surface_states_below_conduction_bottom_eV": 0.12, "tensile_surface_stress_averaged_over_directions_N_per_m": 1.5, "outer_atoms_move_out_from_slab_middle_A": {"Mg": -0.14, "Se": 0.11, "S": -0.02}}, "ground_state": {"method": "r²SCAN", "program": "dft", "energy_above_hull_meV_per_atom": 17, "magnetic_order": "none"}, "run_times": {"this_property": ["The learned potential PET-OMat, first guess at the structure, which DFT may not use (10 atoms): 14 s on 4 vCPUs (AMD EPYC).", "The learned potential PET-OMat, screening and relaxations of candidate slabs, 3 runs (at most 128 atoms): from 27 s (1 face) to 4.8 min (14 faces) on 16 vCPUs, summing to 6.0 min.", "r²SCAN relaxation in a fixed cell, 6 runs (cell with vacuum): from 17 s (40 atoms, 9 k-points, 4 steps) to 41 s (60 atoms, 9 k-points, 4 steps) on 16 vCPUs (AMD EPYC), summing to 2.8 min.", "r²SCAN single point, 6 runs (cell with vacuum): from 22 s (40 atoms, 8 k-points) to 53 s (60 atoms, 12 k-points) on 16 vCPUs (AMD EPYC), summing to 4.1 min.", "r²SCAN single point, 7 runs: from 14 s (10 atoms, 108 k-points) to 47 s (40 atoms, 12 k-points, cell with vacuum) on 4 vCPUs (AMD EPYC), summing to 3.4 min.", "r²SCAN single point with band energies, 3 runs (60 atoms, cell with vacuum): from 72 s (12 k-points, bands at 15 k-points) to 2.0 min (8 k-points, bands at 18 k-points) on 16 vCPUs (AMD EPYC), summing to 5.1 min.", "r²SCAN single point with band energies, 2 runs (10 atoms, bands at 1 k-point): 6 s (64 k-points) and 8 s (48 k-points) on 4 vCPUs (AMD EPYC).", "HSE06 single point with band energies (10 atoms, 64 k-points, bands at 1 k-point): 23 s on 16 vCPUs (Intel Xeon).", "HSE06 single point, 3 runs (40 atoms, cell with vacuum): from 9.0 min (4 k-points) to 10 min (3 k-points) on 16 vCPUs (AMD EPYC), summing to 29 min.", "Together these used 13 vCPU-hours.", "These runs were for 3 cuts of its faces together."]}}